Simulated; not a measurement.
{"formula": "CaHf(PO4)2", "space_group": "P-3m1", "property": "effective masses", "method": {"name": "r²SCAN without spin–orbit coupling or phonons, as the bare bands' conductivity masses, averaged over each edge's carriers at 300 K", "program": "The DFT code and BoltzTraP2 26.3.1", "known_error": "We have no test on bands as narrow as its holes', whose masses depend strongly on the functional, and whose real carriers often hop as small polarons, while in our tests the electrons' masses of 12 semiconductors were 8% off HSE06's."}, "notes": ["A carrier's mass is the harmonic mean over directions.", "The distance to the next band is the least at one k-point, among the states within 0.1 eV of the edge.", "The remaining notes are on the crystal's structure and ground state.", "The gap in r²SCAN is typically 20 to 30% too narrow, by our tests."], "caution": "The crystal's structure or ground state is in some doubt; see the notes after the results.", "values": {"electron_mass_mₑ": 0.72, "electron_masses_by_direction_mₑ": {"in the ab plane": 0.65, "along c": 0.9}, "electron_density_of_states_mass_mₑ": 0.71, "effective_density_of_conduction_states_at_300_K_per_cm3": 1.5e+19, "conduction_bottom_at": "Γ", "distance_to_the_next_conduction_band_eV": 0.88, "hole_mass_mₑ": 8.6, "hole_masses_by_direction_mₑ": {"in the ab plane": 10, "along c": 6.3}, "hole_density_of_states_mass_mₑ": 8.3, "effective_density_of_valence_states_at_300_K_per_cm3": 6e+20, "valence_top_at": "K", "distance_to_the_next_valence_band_eV": 0.0}, "structure": {"cell": {"a": 5.203, "c": 6.696}, "sites": [["Ca", "1a", 0, 0, 0], ["Hf", "1b", 0, 0, 0.5], ["P", "2d", "1/3", "2/3", 0.2178], ["O", "2d", "1/3", "2/3", -0.0054], ["O", "6i", 0.1735, 0.8265, 0.3024]], "relaxed_in": "r²SCAN", "starting_structure": "a calculated one from the Alexandria database"}, "ground_state": {"method": "r²SCAN", "program": "dft", "energy_above_hull_meV_per_atom": 76, "magnetic_order": "none"}, "notes_on_the_results": {"notes": ["The remaining notes are on the crystal's structure and ground state.", "The crystal lies 76 meV per atom above another structure of this formula, one built by analogy with a form of CaZrP₂O₈, in space group Pnma."]}, "run_times": {"this_property": ["r²SCAN single point with band energies, 2 runs (12 atoms, 72 k-points): 11 s (bands at 50 k-points) and 13 s (bands at 64 k-points) on 4 vCPUs (AMD EPYC).", "r²SCAN single point with band energies, 3 runs (12 atoms, 72 k-points): from 6 s (bands at 192 k-points) to 7 s (bands at 320 k-points) on 16 vCPUs (AMD EPYC), summing to 20 s.", "BoltzTraP2, band interpolation and Boltzmann transport (12 atoms, 5 bands, 270 irreducible k-points): 6 s on 4 vCPUs (AMD EPYC).", "Together these used 7.3 vCPU-minutes."]}}